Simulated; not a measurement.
{"formula": "TlAgHfS3", "space_group": "P2_1/m", "property": "band gap", "method": {"name": "HSE06, without phonons or spin–orbit coupling, but for the values that name the coupling", "program": "dft", "known_error": "In our tests on nine compounds of Cu with an early transition metal, HSE06 was usually too wide, by 0.3 eV on average, and in two such oxides of Ag it was within 0.25."}, "notes": ["HSE06's band edges were sought on its k-mesh, at points where the ground state's bands lie at or near their edges, and where its own levels pointed to a narrower gap. So a place that symmetry doesn't fix is usually taken from those bands, and is only rough.", "The change that spin–orbit coupling makes to the gap is from HSE06 made self-consistent with it.", "Coordinates of k are in the reciprocal axes of the conventional cell."], "structure": {"cell": {"a": 7.929, "b": 3.785, "c": 9.856, "beta": 109.16}, "sites": [["Tl", "2e", 0.2256, 0.25, 0.1979], ["Ag", "2e", 0.4464, 0.25, 0.8903], ["Hf", "2e", 0.81, 0.25, 0.3469], ["S", "2e", 0.3948, 0.25, 0.628], ["S", "2e", 0.7713, 0.25, 0.0838], ["S", "2e", 0.9534, 0.25, 0.626]], "relaxed_in": "r²SCAN", "starting_structure": "a calculated one from the Open Quantum Materials Database"}, "values": {"band_gap_eV": 1.94, "gap_type": "indirect", "valence_top_at": "Γ", "conduction_bottom_at": "zone-boundary point k = (0, 0, 0.5)", "least_direct_gap_eV": 2.03, "least_direct_gap_at": "near k = (0, 0, 0.22)", "band_gap_with_spin_orbit_eV": 1.93, "least_direct_gap_with_spin_orbit_eV": 2.02}, "ground_state": {"method": "r²SCAN", "program": "dft", "energy_above_hull_meV_per_atom": 9, "band_gap_eV": 1.38, "band_gap_with_spin_orbit_eV": 1.38, "magnetic_order": "none"}, "run_times": {"this_property": ["HSE06 single point with band energies, 2 runs (12 atoms): 35 s (18 k-points, bands at 2 k-points) and 90 s (70 k-points, bands at 6 k-points) on 16 vCPUs (Intel Xeon).", "HSE06+SOC single point with band energies (12 atoms, 18 k-points, bands at 2 k-points): 77 s on 32 vCPUs (Intel Xeon).", "Together these used 74 vCPU-minutes."]}}